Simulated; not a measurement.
{"material": "amorphous SiO₂/largely crystalline HfO₂ with an oxide layer of 50% B and 50% P", "family": "dipole layers between amorphous silica and largely crystalline hafnia", "design": {"dopant": "P", "codopant": "B", "share": 50}, "added_cations_1e14_per_cm2": {"B": 3.63, "P": 3.63}, "method": "Learned potentials made this structure. NEP89 quenched the two films, and PET-MAD relaxed them, and then, with every mass set to 25 u, melted the middle of the stack at 5000 K, held it at 3200 K for 4.5 ps, cooled it to 1400 K in 9 ps and then to 100 K, and relaxed it. r²SCAN at 500 eV (PAW, Γ point, dipole correction) then relaxed it for up to 12 steps, towards 0.12 eV/Å. Atoms tagged 0 stayed where the potentials put them, and those tagged 2 moved as one body. The undoped stacks' and crystalline oxides' values were calculated beforehand in the DFT code, with the same PAW files. A threshold shift is the vacuum step of a blank, which is the same stack with a layer of HfO₂, less this stack's. In trials with P alone, no chain of bonds joined the silica to the hafnia in 3 of 16 cells. The shift of such a cell is that of two separate faces with the oxide between them, and not of a bonded gate stack.", "check_against_measurements": "This method missed its check: for six elements, differences between mean shifts were 0.32 V off, where 0.25 was allowed and predicting no change gives 0.44. That supports a large change's direction, and not its size. The other quantities are unchecked. No measured shift was compared for B. No measured shift was compared for P.", "limits": "There is no silicon channel, gate metal or fixed charge, and the layer was put at the interface by hand. The potentials have no explicit long-range electrostatics. PET-MAD's energies favour large dipoles more than r²SCAN's do, so it probably exaggerates differences between layers. The slab's free faces can set its gap. The melt's height is fixed by an assumed volume for each oxide, which the added thickness mostly repeats.", "note": "This is one small glass. Its step scatters from glass to glass by 0.6 to 1.2 V, depending on the layer, so only the mean of many is a prediction. A state's shares are as the DFT code divides it among the atoms, and another division would give other shares.", "zero_of_the_shifts": "The blank only adds HfO₂ to HfO₂, which should shift nothing, yet its vacuum step lies 0.26 ± 0.05 V from that of the stack with no layer, for an unknown cause. So the zero of these shifts is unsure by about that much, and those from the blank were mostly more negative than the measured ones.", "threshold_shift_of_all_cells_V": {"mean": -0.343, "standard_error": 0.113, "cells": 126, "mean_from_the_stack_with_no_layer": -0.078}, "r2SCAN": {"vacuum_step_hafnia_less_silica_eV": -1.166, "slab_gap_eV": 3.979, "highest_filled_state_shares": {"Si": 0.0, "O": 0.95, "Hf": 0.05, "B": 0.0, "P": 0.0}, "lowest_empty_state_shares": {"Si": 0.0, "O": 0.35, "Hf": 0.62, "B": 0.02, "P": 0.01}, "threshold_shift_V": -0.378, "largest_force_left_eV_per_angstrom": 0.099, "dopants": {"B": {"effective_coordination_number": 3.39, "oxygen_bond_angstrom": 1.421, "share_of_its_oxygens_on_Si": 0.08, "share_of_its_oxygens_on_Hf": 0.69}, "P": {"effective_coordination_number": 3.8, "oxygen_bond_angstrom": 1.532, "share_of_its_oxygens_on_Si": 0.07, "share_of_its_oxygens_on_Hf": 0.6}}, "Si_O_Si_bridges": 47, "oxygens_on_one_Si": 2, "O_O_bonds": 0}, "structure_from_the_learned_potentials": {"cell_angstrom": [10.5, 10.5, 29.0], "elements": "Si O Si Si Si O O O O Si O O Si O O O O O Si O O Si O O Si Si O Si O Si O O O O Si O O Si O Si O O O Si Si O Si Si Si O Si O O O Si O O O O O O O O Si O O O O O Si O O Hf O Hf O O O O O O Hf O O O Hf Hf O Hf O O Hf Hf Hf O O Hf O Hf O O Hf Hf Hf O Hf O O O Hf O O Hf Hf Hf O O O O O O Hf O O Hf O O O O O O O O O O Hf O O Hf Hf O O O O O O O O B P O O O O B O O O B O P P P O O O B O", "tags": "000010011100010000011100110110011101101110000110110000111001101111001000221212122212212122222111211121122122221122122121122111222221111112111111111111111111111111111111", "positions_angstrom": [[8.664, 9.329, 6.034], [10.185, 8.838, 5.973], [7.684, 6.596, 5.887], [7.259, 2.282, 8.313], [7.8, 8.843, 11.418], [2.057, 10.131, 5.955], [5.978, 1.662, 7.519], [2.614, 5.665, 11.136], [4.276, 7.646, 11.722], [2.841, 2.382, 8.879], [9.453, 3.037, 5.04], [3.985, 9.291, 7.43], [4.941, 5.082, 6.06], [10.222, 0.03, 9.358], [10.035, 4.465, 7.289], [1.264, 8.725, 8.018], [8.048, 9.364, 7.554], [1.68, 3.224, 8.086], [7.469, 8.053, 8.353], [3.869, 10.37, 12.082], [3.544, 7.349, 9.278], [2.552, 0.489, 11.318], [6.226, 5.941, 5.544], [8.746, 0.332, 5.423], [5.267, 4.425, 9.012], [3.889, 6.497, 10.63], [8.416, 2.32, 7.197], [9.148, 0.806, 10.324], [4.152, 3.271, 9.093], [5.539, 1.998, 5.973], [4.389, 0.881, 5.703], [0.124, 6.048, 12.035], [0.143, 8.127, 10.433], [7.888, 1.42, 9.523], [3.386, 0.126, 6.744], [2.608, 1.819, 10.384], [0.52, 4.912, 9.738], [2.026, 5.938, 5.907], [8.565, 10.263, 11.395], [4.83, 9.169, 11.512], [6.734, 3.709, 8.927], [6.88, 1.986, 5.05], [7.811, 8.13, 5.286], [4.512, 8.522, 8.731], [0.859, 4.606, 8.203], [9.878, 1.966, 11.198], [0.48, 2.248, 12.346], [1.22, 8.806, 6.397], [1.119, 5.072, 11.236], [5.092, 5.452, 10.262], [9.922, 4.499, 5.66], [8.8, 5.603, 5.265], [1.813, 5.718, 7.508], [5.887, 7.891, 8.212], [10.306, 7.626, 11.95], [1.165, 3.666, 12.027], [6.348, 9.133, 12.082], [4.932, 5.23, 7.664], [3.539, 5.602, 5.442], [2.05, 9.798, 10.343], [1.504, 0.994, 12.458], [0.9, 5.006, 5.144], [4.901, 9.534, 9.929], [0.782, 9.282, 9.479], [7.771, 8.202, 9.921], [8.732, 7.846, 12.278], [4.967, 3.49, 5.749], [1.839, 7.519, 5.654], [0.661, 8.397, 13.103], [8.409, 1.913, 5.626], [7.998, 6.759, 7.501], [3.024, 1.074, 7.988], [6.299, 5.23, 22.434], [7.411, 3.48, 22.144], [5.843, 10.366, 19.39], [10.132, 10.477, 21.946], [0.609, 8.734, 20.179], [7.741, 1.73, 23.958], [8.987, 4.2, 14.81], [4.932, 1.727, 23.91], [10.131, 3.472, 21.942], [3.635, 10.477, 23.533], [6.862, 5.353, 13.477], [2.162, 10.476, 22.141], [7.412, 10.482, 22.144], [1.529, 6.012, 16.18], [1.047, 1.727, 22.423], [5.689, 6.584, 17.988], [1.049, 8.727, 22.426], [2.49, 8.728, 23.956], [2.49, 1.73, 23.949], [8.887, 3.477, 23.531], [1.049, 5.226, 22.424], [4.271, 3.426, 16.764], [5.819, 1.694, 20.276], [6.822, 8.972, 16.88], [6.3, 8.731, 22.432], [7.447, 5.597, 15.978], [10.324, 6.91, 19.798], [9.629, 9.752, 17.975], [4.883, 10.48, 21.95], [5.058, 3.531, 19.822], [4.779, 6.964, 19.843], [8.886, 10.479, 23.533], [7.743, 5.228, 23.96], [0.282, 0.242, 19.587], [10.184, 1.728, 23.902], [4.933, 5.228, 23.908], [2.161, 6.977, 22.142], [6.296, 1.73, 22.433], [1.819, 10.444, 18.479], [5.856, 3.82, 17.944], [3.635, 6.976, 23.534], [3.633, 3.477, 23.533], [7.343, 5.255, 18.268], [10.13, 6.976, 21.942], [4.933, 8.727, 23.906], [3.65, 4.963, 19.946], [2.49, 5.227, 23.954], [0.711, 7.248, 17.911], [4.447, 8.935, 18.431], [8.889, 6.977, 23.534], [7.743, 8.733, 23.959], [9.538, 1.572, 18.506], [1.886, 3.635, 19.548], [0.858, 5.305, 20.257], [4.882, 6.977, 21.949], [10.185, 5.225, 23.899], [4.882, 3.477, 21.95], [2.162, 3.479, 22.137], [10.185, 8.722, 23.902], [4.207, 9.713, 15.793], [8.706, 6.836, 18.581], [6.055, 8.577, 20.34], [1.19, 1.878, 20.322], [9.559, 8.137, 16.77], [6.357, 5.217, 20.155], [7.411, 6.981, 22.149], [2.383, 8.569, 18.379], [4.945, 7.909, 16.642], [2.894, 4.765, 16.861], [3.539, 2.757, 18.636], [0.975, 4.189, 15.178], [0.581, 8.342, 15.524], [0.554, 3.499, 18.173], [6.324, 0.277, 15.164], [8.052, 0.721, 16.79], [7.718, 0.094, 19.067], [1.048, 7.853, 14.298], [10.263, 3.306, 15.079], [2.918, 7.498, 19.86], [5.332, 0.78, 17.483], [3.01, 7.431, 16.782], [5.509, 6.858, 15.035], [8.764, 5.315, 15.564], [8.555, 9.3, 15.248], [4.224, 1.749, 15.517], [1.816, 6.734, 14.373], [8.654, 0.462, 18.08], [9.952, 2.496, 16.321], [6.207, 5.51, 14.764], [4.931, 0.513, 16.035], [7.468, 10.057, 15.986], [9.742, 6.135, 16.004], [10.313, 2.35, 13.861], [5.316, 4.392, 15.305], [9.798, 2.94, 17.793], [8.707, 3.876, 17.992]]}, "structure_after_r2SCAN": {"cell_angstrom": [10.5, 10.5, 29.0], "elements": "Si O Si Si Si O O O O Si O O Si O O O O O Si O O Si O O Si Si O Si O Si O O O O Si O O Si O Si O O O Si Si O Si Si Si O Si O O O Si O O O O O O O O Si O O O O O Si O O Hf O Hf O O O O O O Hf O O O Hf Hf O Hf O O Hf Hf Hf O O Hf O Hf O O Hf Hf Hf O Hf O O O Hf O O Hf Hf Hf O O O O O O Hf O O Hf O O O O O O O O O O Hf O O Hf Hf O O O O O O O O B P O O O O B O O O B O P P P O O O B O", "tags": "000010011100010000011100110110011101101110000110110000111001101111001000221212122212212122222111211121122122221122122121122111222221111112111111111111111111111111111111", "positions_angstrom": [[8.664, 9.329, 6.034], [10.185, 8.838, 5.973], [7.684, 6.596, 5.887], [7.259, 2.282, 8.313], [7.781, 8.837, 11.411], [2.057, 10.131, 5.955], [5.978, 1.662, 7.519], [2.596, 5.658, 11.119], [4.247, 7.642, 11.712], [2.839, 2.379, 8.879], [9.453, 3.037, 5.04], [3.985, 9.291, 7.43], [4.941, 5.082, 6.06], [10.192, 0.002, 9.32], [10.035, 4.465, 7.289], [1.264, 8.725, 8.018], [8.048, 9.364, 7.554], [1.68, 3.224, 8.086], [7.469, 8.053, 8.353], [3.843, 10.356, 12.078], [3.535, 7.351, 9.269], [2.528, 0.472, 11.313], [6.226, 5.941, 5.544], [8.746, 0.332, 5.423], [5.262, 4.421, 9.012], [3.871, 6.494, 10.618], [8.416, 2.32, 7.197], [9.131, 0.783, 10.287], [4.148, 3.266, 9.1], [5.539, 1.998, 5.973], [4.389, 0.881, 5.703], [0.095, 6.04, 12.009], [0.098, 8.081, 10.352], [7.861, 1.394, 9.509], [3.386, 0.126, 6.744], [2.596, 1.799, 10.376], [0.502, 4.906, 9.73], [2.026, 5.938, 5.907], [8.55, 10.255, 11.375], [4.81, 9.161, 11.512], [6.733, 3.71, 8.919], [6.88, 1.986, 5.05], [7.811, 8.13, 5.286], [4.512, 8.522, 8.731], [0.859, 4.606, 8.203], [9.889, 1.959, 11.103], [0.458, 2.234, 12.275], [1.22, 8.806, 6.397], [1.102, 5.065, 11.225], [5.078, 5.452, 10.259], [9.922, 4.499, 5.66], [8.8, 5.603, 5.265], [1.813, 5.718, 7.508], [5.887, 7.891, 8.212], [10.279, 7.614, 11.878], [1.154, 3.656, 12.006], [6.33, 9.119, 12.076], [4.932, 5.23, 7.664], [3.539, 5.602, 5.442], [2.01, 9.777, 10.353], [1.477, 0.986, 12.442], [0.9, 5.006, 5.144], [4.884, 9.532, 9.932], [0.759, 9.268, 9.463], [7.76, 8.19, 9.92], [8.719, 7.84, 12.262], [4.967, 3.49, 5.749], [1.839, 7.519, 5.654], [0.674, 8.438, 12.958], [8.409, 1.913, 5.626], [7.998, 6.759, 7.501], [3.024, 1.074, 7.988], [6.276, 5.202, 22.205], [7.387, 3.452, 21.914], [5.743, 10.343, 19.189], [10.109, 10.45, 21.717], [0.555, 8.703, 19.946], [7.718, 1.703, 23.728], [8.876, 4.177, 14.654], [4.909, 1.7, 23.68], [10.108, 3.445, 21.713], [3.611, 10.45, 23.304], [6.756, 5.382, 13.268], [2.139, 10.449, 21.912], [7.389, 10.454, 21.915], [1.444, 6.009, 16.01], [1.024, 1.699, 22.194], [5.604, 6.588, 17.776], [1.026, 8.7, 22.196], [2.467, 8.701, 23.726], [2.466, 1.702, 23.72], [8.863, 3.45, 23.302], [1.026, 5.198, 22.195], [4.187, 3.417, 16.55], [5.773, 1.682, 20.051], [6.73, 8.973, 16.672], [6.276, 8.704, 22.203], [7.346, 5.612, 15.768], [10.25, 6.879, 19.583], [9.533, 9.744, 17.777], [4.86, 10.452, 21.72], [5.008, 3.505, 19.594], [4.7, 6.926, 19.634], [8.863, 10.452, 23.303], [7.72, 5.201, 23.731], [0.195, 0.223, 19.384], [10.161, 1.701, 23.673], [4.91, 5.201, 23.679], [2.138, 6.95, 21.913], [6.273, 1.703, 22.204], [1.724, 10.443, 18.273], [5.778, 3.827, 17.707], [3.612, 6.949, 23.305], [3.609, 3.45, 23.304], [7.259, 5.252, 18.048], [10.106, 6.949, 21.713], [4.91, 8.699, 23.676], [3.612, 4.949, 19.744], [2.466, 5.2, 23.725], [0.625, 7.216, 17.71], [4.342, 8.95, 18.221], [8.866, 6.95, 23.304], [7.72, 8.706, 23.73], [9.442, 1.57, 18.335], [1.82, 3.609, 19.333], [0.805, 5.291, 20.028], [4.858, 6.95, 21.72], [10.161, 5.198, 23.67], [4.858, 3.45, 21.721], [2.138, 3.452, 21.908], [10.162, 8.695, 23.672], [4.129, 9.716, 15.564], [8.629, 6.832, 18.366], [5.993, 8.553, 20.11], [1.144, 1.848, 20.101], [9.468, 8.139, 16.576], [6.327, 5.18, 19.935], [7.388, 6.953, 21.92], [2.285, 8.563, 18.187], [4.845, 7.917, 16.444], [2.819, 4.765, 16.684], [3.481, 2.742, 18.424], [0.858, 4.18, 15.031], [0.522, 8.344, 15.369], [0.475, 3.472, 17.979], [6.25, 0.29, 14.961], [7.954, 0.729, 16.608], [7.622, 0.082, 18.876], [1.03, 7.874, 14.156], [10.15, 3.293, 14.935], [2.852, 7.476, 19.646], [5.243, 0.785, 17.266], [2.922, 7.434, 16.585], [5.388, 6.851, 14.843], [8.663, 5.324, 15.359], [8.476, 9.32, 15.061], [4.143, 1.749, 15.289], [1.783, 6.744, 14.218], [8.554, 0.465, 17.901], [9.843, 2.472, 16.165], [6.102, 5.517, 14.56], [4.848, 0.516, 15.815], [7.383, 10.068, 15.798], [9.641, 6.153, 15.77], [10.206, 2.325, 13.738], [5.222, 4.385, 15.085], [9.705, 2.92, 17.622], [8.63, 3.874, 17.816]]}, "run_times": ["melt and quench of 2 cells with the learned potential PET-MAD, 64 runs (168 atoms): 2,124 to 6,098 s each on 4 vCPUs (AMD EPYC, Intel Xeon).", "r²SCAN relaxation, 128 runs (168 atoms): 118 to 1,279 s each on 16 vCPUs (AMD EPYC, Intel Xeon).", "HSE06 single point, 4 runs (168 atoms): 417 to 1,063 s each on 16 vCPUs (AMD EPYC, Intel Xeon)."]}